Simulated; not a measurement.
{"formula": "YCuAg", "space_group": "P2_1/c", "property": "Bader charges", "method": {"name": "r²SCAN, with Bader's analysis of the density", "program": "our DFT code", "known_error": "In our tests on over 100 crystals, our DFT code's and VASP's mean charges of an element differed by 0.01 e in the median, and by about 0.3 e at most, in perchlorates, where our DFT code's match a calculation with all the electrons."}, "notes": ["A Bader charge is not an oxidation state: in a salt it's usually smaller, and in an alloy it also counts how the atoms share the space.", "Our own script averages the atoms' charges, and gives any maximum of the density on a bond between two like atoms of a non-metal or metalloid to those atoms.", "Electrons between the atoms, as in an electride, count as an atom's unless the density has a maximum there."], "caution": "The crystal's structure or ground state is in some doubt; see the notes after the results.", "structure": {"cell": {"a": 6.232, "b": 5.343, "c": 7.591, "beta": 111.05}, "sites": [["Y", "4e", 0.1934, 0.1188, 0.3747], ["Cu", "4e", 0.1694, 0.6223, 0.5181], ["Ag", "4e", 0.4134, 0.5953, 0.296]], "relaxed_in": "r²SCAN", "starting_structure": "a calculated one from the Alexandria database"}, "values": {"mean_charges_e": {"Y": 1.65, "Cu": -0.8, "Ag": -0.85}, "mean_basin_volumes_Å3": {"Y": 16.4, "Cu": 18.8, "Ag": 23.7}}, "ground_state": {"method": "r²SCAN", "program": "our DFT code", "energy_above_hull_meV_per_atom": 19, "magnetic_order": "none"}, "notes_on_the_results": {"notes": ["The remaining notes are on the crystal's structure and ground state.", "Another structure of this formula, one built by analogy with a form of NdCuAg, in space group C2/m, lies 13 meV per atom below the crystal."]}, "run_times": {"this_property": ["Our DFT code, r²SCAN single point with Bader charges (12 atoms, 420 k-points): 20 s on 16 vCPUs (Intel Xeon)."]}}